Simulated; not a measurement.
{"formula": "Sc3Zr3TiN8", "space_group": "R-3m", "property": "electric field gradients and quadrupole couplings", "method": {"name": "r²SCAN", "program": "dft", "known_error": "In our tests on 74 crystals, 83 quadrupole couplings of various elements lay typically 10% from the measured ones, and within 25% four times in five, though small ones can be far off."}, "notes": ["The gradients are for atoms at rest. Vzz is the tensor's principal value of largest size. A coupling is the size of eQVzz/h, for the isotope's tabulated quadrupole moment Q (Stone, IAEA, INDC(NDS)-0833, 2021). A site's number counts its element's sites in the structure's order."], "caution": "Some of these results are doubtful; see the notes after them.", "values": {"sites": {"Sc": {"Vzz_1e21_V_per_m2": -0.87, "asymmetry": 0.47, "Vzz_axis": "at 87° to its shortest bond (to N)", "isotope": "45Sc", "quadrupole_coupling_size_MHz": 4.62, "highest_NQR_line_MHz": 0.967}, "Zr": {"Vzz_1e21_V_per_m2": -3.46, "asymmetry": 0.16, "isotope": "91Zr", "quadrupole_coupling_size_MHz": 14.7, "highest_NQR_line_MHz": 4.4}, "Ti": {"Vzz_1e21_V_per_m2": -0.2, "asymmetry": 0.0, "isotope": "49Ti", "quadrupole_coupling_size_MHz": 1.21, "highest_NQR_line_MHz": 0.259}, "N1": {"Vzz_1e21_V_per_m2": 0.11, "asymmetry": 0.0, "isotope": "14N", "quadrupole_coupling_size_MHz": 0.053, "highest_NQR_line_MHz": 0.04}, "N2": {"Vzz_1e21_V_per_m2": -0.39, "asymmetry": 0.45, "isotope": "14N", "quadrupole_coupling_size_MHz": 0.195, "highest_NQR_line_MHz": 0.168}}}, "structure": {"cell": {"a": 6.345, "c": 15.537}, "sites": [["Sc", "9d", 0.5, 0, 0.5], ["Zr", "9e", 0.5, 0, 0], ["Ti", "3a", 0, 0, 0], ["N", "6c", 0, 0, 0.2499], ["N", "18h", 0.1566, 0.8434, 0.0766]], "relaxed_in": "r²SCAN", "starting_structure": "a calculated one from the Alexandria database"}, "ground_state": {"method": "r²SCAN", "program": "dft", "energy_above_hull_meV_per_atom": 53, "magnetic_order": "none"}, "notes_on_the_results": {"notes": ["At Zr, Ti, N1 and N2, a coarser mesh of k-points may change the gradient by up to a quarter, or by 0.04 × 10²¹ V/m² where it is small."]}, "run_times": {"this_property": ["r²SCAN single point with electric field gradients (15 atoms, 1,024 k-points): 11 s on 16 vCPUs (AMD EPYC).", "r²SCAN single point with electric field gradients (15 atoms, 8×8×8 k-mesh): 21 s on 4 vCPUs (AMD EPYC).", "Together these used 4.3 vCPU-minutes."]}}